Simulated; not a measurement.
{"formula": "AgMg2GaTe4", "space_group": "I-42m", "property": "core-level binding energy in X-ray photoemission", "of": {"line": "Mg 2p3/2"}, "method": {"name": "HSE06 without the valence electrons' spin–orbit coupling, with a core electron taken out of one atom in a supercell of 64 atoms, and the valence electrons relaxed (ΔSCF)", "program": "dft", "known_error": "In our tests without moments, this calculation in HSE06 missed 25 measured lines of B to Ti by 0.45 eV on average, mostly on the low side."}, "notes": ["The hole leaves the supercell charged. The DFT code adds 0.24 eV for its periodic images, with the electrons' permittivity of 6.6 to 6.8 that it gives in r²SCAN.", "Counted from the valence band's top, an energy tells as much of that top as of the atom's charge, and a spectrum that is counted from the Fermi level would lie higher.", "If the valence band's top is mainly of the p states of Te, spin–orbit coupling would raise it, and the energy with it, by tenths of an eV.", "The energies are the calculation's own, with no measured line to set their scale. In the supercell, the DFT code's search for a lower state of the electrons was off. Satellites, vibrations and surfaces are left out.", "The remaining notes are on the crystal's structure and ground state.", "r²SCAN+rVV10 puts Cu's and Ag's filled d levels too high, so such a compound's gap is typically 0.6 to 1.1 eV too narrow, and can close.", "With spin–orbit coupling a gap in r²SCAN+rVV10 is usually too narrow, so it needn't be nearer the real one than the gap without."], "values": {"binding_energy_from_the_valence_band_top_eV": 49.62, "counted_from": "the valence band's top"}, "structure": {"cell": {"a": 6.403, "c": 12.398}, "sites": [["Ag", "2a", 0, 0, 0], ["Mg", "4d", 0, 0.5, 0.25], ["Ga", "2b", 0, 0, 0.5], ["Te", "8i", 0.2383, 0.2383, 0.3792]], "relaxed_in": "r²SCAN+rVV10", "starting_structure": "a calculated one from the Alexandria database"}, "ground_state": {"method": "r²SCAN+rVV10", "program": "dft", "energy_above_hull_meV_per_atom": 15, "magnetic_order": "none"}, "notes_on_the_results": {"notes": ["The same calculation in plain r²SCAN gives 51.27 eV. Part of that difference is the core's own, and alike in all of the element's crystals."]}, "run_times": {"this_property": ["HSE06 single point (8 atoms, 72 k-points): 20 s on 16 vCPUs (AMD EPYC).", "r²SCAN DFPT permittivity and Born charges with their ground state (8 atoms, 75 k-points, 7×7×7 k-mesh for the density and further k-points of its own for the field's response): 52 s on 16 vCPUs (Intel Xeon).", "pydefect, image-charge correction: 2 s on 4 vCPUs (Intel Xeon).", "HSE06 ΔSCF core-level binding energy from a ground state and a spin-polarised core-hole run (64 atoms, 9 k-points): 71 min on 32 vCPUs (AMD EPYC).", "r²SCAN+rVV10 single point (8 atoms, 72 k-points): 12 s on 4 vCPUs (AMD EPYC).", "r²SCAN single point (8 atoms, 72 k-points): 8 s on 4 vCPUs (AMD EPYC).", "r²SCAN ΔSCF core-level binding energy from a ground state and a spin-polarised core-hole run (64 atoms, 9 k-points): 4.9 min on 16 vCPUs (AMD EPYC).", "Together these used 40 vCPU-hours."]}}